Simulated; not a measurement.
{"formula": "Sr2Zn3Ga4Ge", "space_group": "P-4m2", "property": "plasma frequency and Fermi velocity", "method": {"name": "r²SCAN", "program": "The DFT code and BoltzTraP2 26.3.1", "known_error": "In our tests on 28 metals, its plasma frequencies missed the measured ones by 13% in the median and were mostly too high, most of all in the magnets Fe and FeSn, at 1.7 and 2.6 times the measured."}, "notes": ["BoltzTraP2 interpolated the bands from 4356 irreducible k-points. The sums over the Fermi surface are at 300 K, without spin–orbit coupling. The plasma frequency is Drude's, unscreened. All electrons are taken to have one mean free path λ, which isn't calculated. Correlations that make electrons heavier are left out."], "values": {"plasma_frequency_eV": 4.84, "rms_fermi_velocity_1e5_m_per_s": 7.46, "resistivity_times_mean_free_path_1e-16_ohm_m2": 16.8, "lowest_plasma_frequency_eV": 2.89, "highest_plasma_frequency_eV": 5.57, "resistivity_times_mean_free_path_along_best_axis_1e-16_ohm_m2": 13.2, "resistivity_times_mean_free_path_along_worst_axis_1e-16_ohm_m2": 37.1}, "structure": {"cell": {"a": 4.331, "c": 10.878}, "sites": [["Sr", "2g", 0, 0.5, 0.2501], ["Zn", "1a", 0, 0, 0], ["Zn", "2g", 0, 0.5, 0.6323], ["Ga", "1c", 0.5, 0.5, 0.5], ["Ga", "1d", 0, 0, 0.5], ["Ga", "2g", 0, 0.5, 0.8638], ["Ge", "1b", 0.5, 0.5, 0]], "relaxed_in": "r²SCAN", "starting_structure": "a calculated one from the Alexandria database"}, "ground_state": {"method": "r²SCAN", "program": "dft", "energy_above_hull_meV_per_atom": 54, "magnetic_order": "none"}, "notes_on_the_results": {"notes": ["The plasma frequency is 5.57 eV in the ab plane and 2.89 along c, with a root mean square of 4.84. On their own k-mesh, these sums have 0.33 states per eV and atom at the Fermi level.", "The resistivity times λ is 13.2 × 10⁻¹⁶ Ω m² in the ab plane and 37.1 along c, with a harmonic mean of 16.8."]}, "run_times": {"this_property": ["r²SCAN single point with band energies (10 atoms, 256 k-points, bands at 50 k-points): 25 s on 4 vCPUs (AMD EPYC).", "r²SCAN single point with band energies, 11 runs (10 atoms, 256 k-points): from 9 s (bands at 252 k-points) to 74 s (bands at 2,178 k-points) on 16 vCPUs (AMD EPYC), summing to 6.8 min.", "BoltzTraP2, band interpolation and Boltzmann transport, 5 runs (10 atoms): from 4 s (4 bands, 50 irreducible k-points) to 22 s (5 bands, 1,650 irreducible k-points) on 4 vCPUs (AMD EPYC), summing to 49 s.", "BoltzTraP2, band interpolation and Boltzmann transport (10 atoms, 5 bands, 4,356 irreducible k-points): 1.8 min on 32 vCPUs (AMD EPYC).", "Together these used 2.8 vCPU-hours."]}}